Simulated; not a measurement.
{"series": "Si(CH3)3(OCH(CH2N(CH3)2)(CH3))* → dmap* + Si(CH3)3* (dmap is 1-dimethylamino-2-propoxide, C5H12NO), on the clean faces of conductors", "what_changes": "the face", "about": "These values are gathered from the members' own records, and the series may have further members that aren't given here. A pair of members is compared in the methods that have both. The methods disagree on it if two put it in opposite orders, each by more than any stated margin, and it's otherwise too close to tell if one is within that margin. Signs are counted likewise. A percentage is null where the mean size is within the margin. Agreement between methods doesn't show that they're right.", "quantities": [{"quantity": "the reaction's energy, in eV", "methods_and_checks": ["Plane-wave PAW DFT. rev-vdW-DF2 made the structures and vibrations, from starts that learned potentials proposed, and r²SCAN+rVV10, optB88-vdW and RPBE are single points on those structures. optB88-vdW is close kin to rev-vdW-DF2, so their agreement shows little, and RPBE has no dispersion, so it binds large fragments too weakly. A star marks what is adsorbed. Each fragment is alone in its cell on a clean face, where a film that grows is crowded and rough. Energies are electronic, with no zero-point energy unless they say so. Against 9 binding energies of H, O and small molecules on Ru, Rh and Ir, derived from measurements, the mean absolute error was 0.33 eV (29% of the mean size) in rev-vdW-DF2, 0.49 (43%) in r²SCAN+rVV10, 0.33 (29%) in optB88-vdW and 0.29 (25%) in RPBE. In rev-vdW-DF2, all of them were too strong. RPBE's error is mostly that of NH₃ and two alkanes, which it binds too weakly or not at all. In rev-vdW-DF2, 7 differences between them of over 0.2 eV (0.61 on average) were 25% off, and 100% had the right sign. So rev-vdW-DF2 missed our pass mark (0.2 eV and 25%, with differences under 50% off and 85% right in sign). Trends between faces are barely tested. No measured case had a halogen, a precursor or a large ligand, or was on Mo or a compound."], "members": [{"member": "Cu(111)", "note": "Si(CH3)3(OCH(CH2N(CH3)2)(CH3))* is taken as it lands from the gas, with no full bond from its Si to the slab. A form with one may be much lower, and may be the one in which it lands on another face.", "rev-vdW-DF2": 0.35, "r²SCAN+rVV10": 0.01, "optB88-vdW": 0.46, "RPBE": 0.99}, {"member": "Ni(111)", "note": "Si(CH3)3(OCH(CH2N(CH3)2)(CH3))* is taken as it lands from the gas, with no full bond from its Si to the slab. A form with one may be much lower, and may be the one in which it lands on another face.", "rev-vdW-DF2": -0.13, "r²SCAN+rVV10": -0.39, "optB88-vdW": -0.01, "RPBE": 0.38}], "agreement": {"margin": 0.05, "all methods but RPBE": {"on_each_member's_sign": {"agree": 0, "disagree": 0, "too_close_to_tell": 2}, "on_each_pair's_order": {"agree": 1, "disagree": 0}}, "all methods": {"on_each_member's_sign": {"agree": 0, "disagree": 1, "too_close_to_tell": 1}, "on_each_pair's_order": {"agree": 1, "disagree": 0}}, "r²SCAN+rVV10 against rev-vdW-DF2": {"on_each_member's_sign": {"agree": 1, "disagree": 0, "too_close_to_tell": 1}, "on_each_pair's_order": {"agree": 1, "disagree": 0}, "mean_difference": -0.3, "mean_absolute_difference_as_percent_of_the_mean_size": 125.0, "mean_absolute_difference_in_changes_between_members_as_percent_of_their_mean_size": 16.7}, "optB88-vdW against rev-vdW-DF2": {"on_each_member's_sign": {"agree": 1, "disagree": 0, "too_close_to_tell": 1}, "on_each_pair's_order": {"agree": 1, "disagree": 0}, "mean_difference": 0.115, "mean_absolute_difference_as_percent_of_the_mean_size": 47.9, "mean_absolute_difference_in_changes_between_members_as_percent_of_their_mean_size": 2.1}, "RPBE against rev-vdW-DF2": {"on_each_member's_sign": {"agree": 1, "disagree": 1}, "on_each_pair's_order": {"agree": 1, "disagree": 0}, "mean_difference": 0.575, "mean_absolute_difference_as_percent_of_the_mean_size": 239.6, "mean_absolute_difference_in_changes_between_members_as_percent_of_their_mean_size": 27.1}}}, {"quantity": "the barrier, as the rise from the reactants to the highest of them, the top and the products, in eV", "methods_and_checks": ["Plane-wave PAW DFT. rev-vdW-DF2 made the structures and vibrations, from starts that learned potentials proposed, and r²SCAN+rVV10, optB88-vdW and RPBE are single points on those structures. optB88-vdW is close kin to rev-vdW-DF2, so their agreement shows little, and RPBE has no dispersion, so it binds large fragments too weakly. A star marks what is adsorbed. Each fragment is alone in its cell on a clean face, where a film that grows is crowded and rough. Energies are electronic, with no zero-point energy unless they say so. Against 15 barriers of small molecules on Ru, Rh, Ir and NiAl, derived from measurements (three are those of functionals that match molecular beams, one of them RPBE), the mean absolute error was 0.41 eV (46% of the mean size) in rev-vdW-DF2, 0.50 (55%) in r²SCAN+rVV10, 0.35 (39%) in optB88-vdW and 0.16 (18%) in RPBE. On average rev-vdW-DF2 put the 7 from the gas 0.56 eV (77%) too low, the 5 splittings on the surface 0.29 eV (31%) too low and the 3 recombinations 0.28 eV (22%) too high. In rev-vdW-DF2, 29 differences between them of over 0.2 eV (0.87 on average) were 58% off, and 86% had the right sign. So rev-vdW-DF2 missed our pass mark (0.2 eV and 25%, with differences under 50% off and 85% right in sign). RPBE met it. Trends between faces are barely tested. No measured case had a halogen, a precursor or a large ligand, or was on Mo or a silicide."], "members": [{"member": "Cu(111)", "note": "Si(CH3)3(OCH(CH2N(CH3)2)(CH3))* is taken as it lands from the gas, with no full bond from its Si to the slab. A form with one may be much lower, and may be the one in which it lands on another face.", "rev-vdW-DF2": 1.61, "r²SCAN+rVV10": 1.5, "optB88-vdW": 1.67, "RPBE": 2.49}, {"member": "Ni(111)", "note": "Si(CH3)3(OCH(CH2N(CH3)2)(CH3))* is taken as it lands from the gas, with no full bond from its Si to the slab. A form with one may be much lower, and may be the one in which it lands on another face.", "rev-vdW-DF2": 1.39, "r²SCAN+rVV10": 1.18, "optB88-vdW": 1.46, "RPBE": 2.19}], "agreement": {"margin": 0.05, "all methods but RPBE": {"on_each_member's_sign": {"agree": 2, "disagree": 0}, "on_each_pair's_order": {"agree": 1, "disagree": 0}}, "all methods": {"on_each_member's_sign": {"agree": 2, "disagree": 0}, "on_each_pair's_order": {"agree": 1, "disagree": 0}}, "r²SCAN+rVV10 against rev-vdW-DF2": {"on_each_member's_sign": {"agree": 2, "disagree": 0}, "on_each_pair's_order": {"agree": 1, "disagree": 0}, "mean_difference": -0.16, "mean_absolute_difference_as_percent_of_the_mean_size": 10.7, "mean_absolute_difference_in_changes_between_members_as_percent_of_their_mean_size": 45.5}, "optB88-vdW against rev-vdW-DF2": {"on_each_member's_sign": {"agree": 2, "disagree": 0}, "on_each_pair's_order": {"agree": 1, "disagree": 0}, "mean_difference": 0.065, "mean_absolute_difference_as_percent_of_the_mean_size": 4.3, "mean_absolute_difference_in_changes_between_members_as_percent_of_their_mean_size": 4.5}, "RPBE against rev-vdW-DF2": {"on_each_member's_sign": {"agree": 2, "disagree": 0}, "on_each_pair's_order": {"agree": 1, "disagree": 0}, "mean_difference": 0.84, "mean_absolute_difference_as_percent_of_the_mean_size": 56.0, "mean_absolute_difference_in_changes_between_members_as_percent_of_their_mean_size": 36.4}}}]}